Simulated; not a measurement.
{"film": "amorphous In–Hf–Zn oxide (In:Hf:Zn = 3:1:2)", "defect": "one added H", "series": "Added H atoms in amorphous In–Hf–Zn oxide (In:Hf:Zn = 3:1:2), from site to site", "method": "Plane-wave PAW DFT in our DFT code, at the one k-point (¼, ¼, ¼) and at the film's own fixed lattice. r²SCAN found the structures, with the middle of a smooth cutoff at 330 eV in the searches and then at 540 eV. HSE06, DD-PBE0 and HISS are single points at those structures, at 510 eV. DD-PBE0 has 1/ε∞ = 0.251 of exact exchange, by the film's calculated ε∞, and HISS is a double range-separated hybrid. An even number of electrons was relaxed without spin, and then tested for a lower magnetic state in r²SCAN, but in the hybrids only at saddles with a narrow gap. \"HSE06, relaxed\" is no single point, but has each structure converged again in HSE06. At each charge DFT relaxed starting structures about the site, and for a full shell that stayed there a learned potential proposed more. The lowest form at the site was taken, which needn't be the lowest in the cell. Where hops were searched, it then settled, step by step, into any lower minimum that it reaches with its electrons kept, either over less than 0.2 eV or, if that minimum is no hop away, by a way no higher than its lowest hop. Values are for the settled form unless they say otherwise. H was searched throughout one sphere, of radius 3.5 Å about an O, so its forms lie at different places. At +1 it's a hydroxyl. At −1 it was searched as H⁻ on metal, and separately as a hydroxyl beside two electrons that metals trap within 4.2 Å of the H, and a level takes the lower of those in each method unless it says otherwise. That second search mostly began by drawing two metals together as the O between them made way, or by making room for a lone pair on any Sn, Sb or Ge. It had no learned potential, hops or settling, so how fast its form arises is unknown, and charge 0 wasn't started from it. A formation energy has the Fermi level at the conduction edge, counts O from ½O₂ and H from ½H₂ at rest, and has Kumagai and Oba's correction for a charge's images. A level (q/q′) is the Fermi level at which those charges tie. Levels are counted from the same method's conduction edge in the perfect cell, with its atoms at rest, so a negative one is in the gap and a positive one in the band. That edge is at Γ, from a 2×2×2 mesh. Electrons that spread over more than a quarter of the atoms are the band's, and give no value. Atoms' shares and charges, lengths and harmonic wavenumbers are r²SCAN's. A free energy adds the ideal gas and three modes for each atom that comes or goes, and no other change in the film's vibrations or edges. To see whether the glass itself had relaxed, each full shell's form was undone, with any missing O put back in the best of up to 25 holes. A form one hop away wasn't, and may include such a gain. It's the end of one of the lowest few hops, and others may end lower. A metal counts as bonded to O and to H within 2.65 and 2.45 Å for In, 2.75 and 2.45 Å for Hf and 2.5 and 2.25 Å for Zn. A bond to O is broken or made if it passes that by 0.15 Å on both sides. Coordinates are in Å from the O, the vacant site, the H or the middle of two H.", "film's_making": "The film is modelled by 6 cubic and periodic cells of 145 atoms, with no surface and no hydrogen of their own. They're fully oxidised (In at +3, Hf at +4, Zn at +2), so no cation dopes them, and they have no carriers. A learned potential cooled each from a melt, at 30 K/ps from 1,900 to 700 K, at no pressure. Its cations began mixed at random, and cells so small can't show whether they would separate. 1 more of this film's cells was dropped for beginning to crystallise. r²SCAN relaxed the cells to zero pressure, though a cube keeps a shear stress, mostly of 1 to 2 GPa, and aged them: it put a vacancy (neutral, and +2) or a proton at each O, or a hydride beside each metal atom, relaxed, undid that and relaxed again, and kept forms that were over 0.04 eV lower with no O–O or metal–metal bond. A wider search can still find lower ones. A sputtered or ALD film isn't made so, and its structure may differ.", "known_errors": "A random sample of defects was repeated, across some tens of amorphous oxides of In or Sn with various other cations. At the same structures, 34 r²SCAN levels differed in VASP by 0.03 eV, and 70 formation energies by 0.05 (root mean squares; 2 and 4% of the gap). From each method's conduction edge, 136 levels lay on average 0.53 eV higher in r²SCAN than in the RPA with G₀W₀'s edge, and 0.38 higher in HSE06 (20 and 14% of G₀W₀'s gap). DD-PBE0's and HISS's differed from the RPA's by 2 and 4% of it (root mean squares), though their gaps are 19 and 23% wider. None of those was a one-electron level, or that of a hydroxyl's own search. At 16 sites in ten oxides with other cations than In, Ga and Zn, about 50% more starts were added to r²SCAN's search for a hydroxyl at −1. Fourteen kept their energy within 0.05 eV. One came out 0.09 eV higher, and one 0.74 lower, which lowers its level by about a third of r²SCAN's gap. The following tests are of the same methods in amorphous In–Ga–Zn oxides. At 34 sites r²SCAN's search was repeated with twice the effort and another seed. Of their 60 forms, 49 kept their energy within 0.05 eV. Seven came out lower, by up to 0.4 eV (about 30% of r²SCAN's gap), and four higher, by up to 0.75. Forms in five compositions were relaxed again in cells eight times as large, in r²SCAN at the lower cutoff and with no new search. Some bare vacancies then gave their electrons to the band, and fell by 0.4 to 1.5 eV (30% of r²SCAN's gap or more), so the small cell can hold forms that a film wouldn't. They were all three neutral ones whose filled level lay within 0.3 eV of the conduction edge, three of 13 from there to 0.7, and seven of nine at +1 within 0.6, but none of 13 deeper forms. With electrons kept at the defect, 39 levels moved by 0.05 eV (root mean square; 4% of that gap), and 81 formation energies by 0.06, but 20 others, in which more than five atoms move over 0.5 Å, by 0.18 (15%). Those tests were made before the hydroxyl was searched at −1. With about twice the starts its energy stayed within 0.05 eV at 17 of 24 sites, fell at six, by up to 0.3 eV (about 25% of r²SCAN's gap), and rose at one, by 0.4. A site then also starts from the whole cell's other minima, which lowered about one in eight, by a median of 0.3 eV and up to 1.2. Others may be missed by as much. In cells eight times as large, 20 forms with two electrons trapped beside one H were relaxed again too. Five of the nine whose filled level lay over r²SCAN's conduction edge or within 0.3 eV of it gave them to the band, but none of 11 deeper ones. With their electrons kept, their levels moved by 0.05 eV (root mean square; 3% of r²SCAN's gap). With the hydroxyl, 13 r²SCAN levels differed in VASP by 0.02 eV (2% of the gap), and 11 lay on average 0.57 eV over the RPA's, HSE06's 0.36 over, DD-PBE0's 0.04 under and HISS's 0.06 over (19, 12, 1 and 2% of G₀W₀'s gap). The correction for images puts its whole charge at the H, which by a model of two point charges lowers its level by about 0.02 eV.", "lab_check": "Nothing that this method gives for defects in this film has been checked against measurements. Against six measured amorphous oxides with Sn or Mg, HSE06's gaps were on average 31% too narrow, and HISS's and DD-PBE0's 12 and 15% off (root mean squares). What follows is of the same method in oxides of In, Ga and Zn alone. We found no measured thermodynamic level or formation energy of this defect in an amorphous film, so those and their trends with composition are unchecked. r²SCAN and HSE06 make H a shallow donor in crystalline ZnO, In₂O₃ and β-Ga₂O₃, as H or muonium is observed to be, while DD-PBE0 and HISS put its (+1/−1) level 0.3 eV under β-Ga₂O₃'s conduction edge. In dense amorphous InGaZnO₄ each method makes the lowest H⁺ stabler than the lowest H⁻ up to the conduction edge, in all eight cells, and in HSE06 no neutral atom was stable at any of 58 sites, as measured carriers and muons imply. A hydroxyl beside two trapped electrons, which was searched after that check, is stabler than the cell's lowest H⁺ at the edge in one of them in DD-PBE0 and HISS, and in none in r²SCAN or HSE06. With no bar set, H⁻'s filled level there (at the 50 or so sites where it stood out from the valence band) was on average 27% shallower in HSE06 than a measured state that grows with H but may be OH's, and 3 to 6% deeper in HISS and DD-PBE0. Five of hydrogen's harmonic wavenumbers in crystalline ZnO and In₂O₃ were 5.3% from measured ones in r²SCAN (root mean square, with the stretches' anharmonicity taken out), which just misses our bar of 5%. HSE06's gap of amorphous InGaZnO₄ is 21% under measured ones, and DD-PBE0's and HISS's are 8 to 9% over.", "cell": {"atoms": "In30 Hf10 Zn20 O85", "side_Å": 12.2, "film's_density_g/cm³": 7.16}, "site": "cell 1, site 123, an O that was chosen at random, apart from its cell's others", "cell's_gap_eV": {"r²SCAN": 1.52, "HSE06": 2.61, "DD-PBE0": 3.32, "HISS": 3.49, "HSE06, relaxed": 2.67}, "calculated_static_permittivity_in_the_correction": 17.2, "charges": [{"charge": "+1", "starting_structures": "57, of which 12 went to another place or bonding", "hydrogen_is": "a hydroxyl", "hydrogen": [{"nearest_O_Å": 1.009, "next_O_Å": 1.6, "between_those_O_Å": 2.6, "nearest_O's_metals": "Zn at 2.10 Å (4 O), Zn at 2.17 Å (5 O), In at 2.22 Å (6 O)", "Bader_charge_e": 0.63}], "from_the_chosen_site_Å": 1.68, "film's_change": {"furthest_move": "Zn by 0.82 Å", "move_over_0.5_Å": "2 Zn and 2 O", "bonds_broken": "1 In–O and 3 Zn–O", "bonds_made": "3 Zn–O"}, "atoms_within_3.5_Å_xyz": "H 0.00 0.00 0.00; O -0.71 -0.59 -0.40; O 1.16 0.73 0.83; Zn -1.92 -0.71 1.40; Zn -0.64 -0.14 -2.45; In 0.33 -2.55 -0.54; Zn 2.64 -0.35 0.09; O 1.10 -2.10 1.41; O -0.60 2.68 -0.34; O 2.08 -1.55 -1.24; Hf 1.24 -0.45 2.57; O -0.81 -0.39 3.00; Hf 0.99 2.77 1.19", "H's_wavenumbers_cm⁻¹": [2862, 1182, 1098], "formation_energy_eV": {"r²SCAN": -0.79, "HSE06": -0.6, "DD-PBE0": -0.29, "HISS": -0.22, "HSE06, relaxed": -0.57}, "of_which_the_images'_correction_in_r²SCAN_eV": 0.07}, {"charge": "0", "searched_without": "any start from the hydroxyl beside trapped electrons, which with one electron may be a form too, and the lowest", "starting_structures": "2, of which 2 gave electrons to the conduction band", "no_form": "r²SCAN found none here, and the hybrids weren't tried."}, {"charge": "−1", "searched_as": "H⁻ on metal", "starting_structures": "45, of which 9 went to another place or bonding and 6 gave electrons to the conduction band", "hydrogen_is": "H on metal", "hydrogen": [{"nearest_O_Å": 2.513, "its_metals": "Zn at 1.68 Å (3 O), Zn at 1.80 Å (4 O), In at 2.17 Å (6 O)", "Bader_charge_e": -0.47}], "from_the_chosen_site_Å": 2.51, "film's_change": {"furthest_move": "Zn by 0.54 Å", "move_over_0.5_Å": "1 Zn", "bonds_broken": "2 Zn–O"}, "atoms_within_3.5_Å_xyz": "H 0.00 0.00 0.00; Zn -1.13 -1.12 -0.55; Zn 1.25 -0.88 0.95; In -0.67 2.02 -0.46; O 2.21 -0.42 -1.13; O 0.33 -0.31 2.54; O -2.03 0.31 -1.60; O -1.45 1.69 1.43; O 1.11 2.20 1.02; O -0.11 -2.00 -2.08; O 1.16 -2.70 0.33; O -1.97 -2.05 1.04; O 0.28 2.06 -2.32; In 2.95 1.42 0.27; Zn -0.90 0.42 -3.18; Hf 0.11 1.69 2.94; O 3.02 -0.21 1.61", "H's_wavenumbers_cm⁻¹": [1430, 1108, 745], "highest_filled_Kohn–Sham_level_with_over_8%_on_H,_where_near_or_over_the_valence_edge_eV": {"r²SCAN": -1.26, "HSE06": -2.17, "DD-PBE0": -2.88, "HISS": -2.97, "HSE06, relaxed": -2.19}, "formation_energy_eV": {"r²SCAN": 0.86, "HSE06": 0.79, "DD-PBE0": 0.46, "HISS": 0.48, "HSE06, relaxed": 0.76}, "of_which_the_images'_correction_in_r²SCAN_eV": 0.08, "to_add_for_a_free_energy_eV": {"for its H, against 0.05 bar of H₂": {"100 °C": 0.32}}}, {"charge": "−1", "searched_as": "a hydroxyl beside two trapped electrons", "starting_structures": "92, of which 31 gave electrons to the conduction band, 9 trapped their charge elsewhere in the film and 23 went to another place or bonding", "hydrogen_is": "a hydroxyl", "hydrogen": [{"nearest_O_Å": 0.997, "next_O_Å": 1.65, "between_those_O_Å": 2.6, "nearest_O's_metals": "In at 2.13 Å (5 O), Hf at 2.24 Å (7 O), In at 2.24 Å (5 O)", "Bader_charge_e": 0.58}], "trapped_electrons": {"of_the_highest_filled_level": "In with 3 O has 23% (and gains 0.75 e), In with 5 O has 12% (and gains 0.38 e)", "closest_of_those_metals": "In–In at 2.78 Å, against 3.27 in the perfect film"}, "from_the_chosen_site_Å": 2.98, "film's_change": {"furthest_move": "O by 2.88 Å", "move_over_0.5_Å": "6 O, 4 Zn and 1 In", "bonds_broken": "11 In–O, 2 Hf–O and 7 Zn–O", "bonds_made": "8 In–O, 2 Hf–O and 4 Zn–O"}, "atoms_within_3.5_Å_xyz": "H 0.00 0.00 0.00; O 0.34 0.60 0.72; O 0.02 -1.20 -1.13; In 2.19 -0.11 -0.05; In -1.77 -0.08 -1.34; O -2.20 -0.08 0.80; Zn 0.32 -2.55 0.33; Hf -0.81 -0.10 2.52; O 1.88 0.67 -1.98; In 0.03 2.82 0.77; O -0.63 -2.09 1.96; O 2.04 -1.86 1.10; O -0.77 0.60 -3.14; Zn 0.50 2.12 -2.53; O -0.51 1.93 2.76; In 1.02 -0.86 -3.16", "H's_wavenumbers_cm⁻¹": [3037, 1164, 951], "trapped_electrons'_Kohn–Sham_level_eV": {"r²SCAN": -1.12, "HSE06": -1.77, "DD-PBE0": -2.46, "HISS": -2.37, "HSE06, relaxed": -1.81}, "formation_energy_eV": {"r²SCAN": 0.97, "HSE06": 0.55, "DD-PBE0": 0.23, "HISS": 0.09, "HSE06, relaxed": 0.5}, "of_which_the_images'_correction_in_r²SCAN_eV": 0.02, "relaxed_at_+1,_in_r²SCAN_at_the_lower_cutoff": {"over_the_form_given_at_+1_eV": 1.18, "film's_furthest_atom_from_its_first_place_Å": 2.51}}], "level_(+1/−1)_from_the_conduction_edge_eV": {"r²SCAN": 0.82, "HSE06": 0.58, "DD-PBE0": 0.26, "HISS": 0.15, "HSE06, relaxed": 0.54}, "that_level_with_each_form_at_−1_eV": {"searched as H⁻ on metal": {"r²SCAN": 0.82, "HSE06": 0.7, "DD-PBE0": 0.38, "HISS": 0.35, "HSE06, relaxed": 0.66}, "searched as a hydroxyl beside two trapped electrons": {"r²SCAN": 0.88, "HSE06": 0.58, "DD-PBE0": 0.26, "HISS": 0.15, "HSE06, relaxed": 0.54}}, "stable_charge_at_the_conduction_edge,_before_any_hop": {"r²SCAN": "+1", "HSE06": "+1", "DD-PBE0": "+1", "HISS": "+1", "HSE06, relaxed": "+1"}, "those_methods_agree_on_it": true, "notes": ["At charge +1, the film doesn't go back once the defect is undone, but in r²SCAN stays 0.12 eV over where it began.", "In the second form at −1, a start whose charge was trapped further off, and so doesn't count as this defect's, lay 1.1 eV lower in the search.", "In the second form at −1, the film doesn't go back once the defect is undone, but in r²SCAN stays 0.21 eV over where it began."], "note_on_the_runs": "A run of rough relaxations has up to four, with the time of all and the steps of the longest.", "run_times": ["rough r²SCAN relaxations of a search, in our DFT code, 57 runs (145 to 146 atoms): 49 to 1,140 s each on 4 vCPUs (AMD EPYC, AMD EPYC 9755, Intel Xeon).", "relaxations with a learned potential, and not DFT, 2 runs (146 atoms): 4 to 5 s each on one shared H100.", "r²SCAN relaxation and single point, in our DFT code, 6 runs (145 to 146 atoms): 219 to 677 s each on 8 vCPUs (AMD EPYC, AMD EPYC 9755, Intel Xeon).", "single points in HSE06, DD-PBE0, HISS, with the search for lower states, in our DFT code, 4 runs (145 to 146 atoms): 41 to 61 s each on one H100.", "HSE06 relaxation and single point, in our DFT code, 4 runs (145 to 146 atoms): 22 to 25 s each on one H100.", "r²SCAN force constants by finite differences, in our DFT code, 3 runs (146 atoms): 308 to 532 s each on 8 vCPUs (AMD EPYC 9755).", "the molecule H₂ in each method, in our DFT code (2 atoms): 128 s on 8 vCPUs (AMD EPYC).", "single points in r²SCAN, HSE06, DD-PBE0, HISS, with the search for lower states, in our DFT code (145 atoms): 115 s on one H100.", "single points in HSE06, with the search for lower states, in our DFT code (145 atoms): 39 s on one H100."]}